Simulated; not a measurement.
{"series": "Hf adatoms on faces of Fe", "what_changes": "the face", "about": "These values are gathered from the members' own records, and the series may have further members that aren't given here. A pair of members is compared in the methods that have both. The methods disagree on it if two put it in opposite orders, each by more than any stated margin, and it's otherwise too close to tell if one is within that margin. Signs are counted likewise. A percentage is null where the mean size is within the margin. Agreement between methods doesn't show that they're right.", "quantities": [{"quantity": "barrier for hopping, in the easiest direction, in eV", "methods_and_checks": ["Plane-wave PAW in the DFT code. Sites and paths were searched on a learned potential that was corrected to each member's first method, and were converged in every semilocal one, while any hybrid's values are single points. A barrier for hopping is the highest saddle on the lowest route that was found from the adatom's lowest site to a copy of it, less that site's energy. On flat faces, mostly of metals, r²SCAN+rVV10's barriers have a median error of 26% against 87 measurements, which misses our mark of 20%."], "members": [{"member": "Fe(100)", "note": "Its own record lists a doubt.", "RPBE": 0.436, "r²SCAN+rVV10": 0.426}, {"member": "Fe(110)", "RPBE": 0.185, "r²SCAN+rVV10": 0.243}], "agreement": {"margin": 0.02, "r²SCAN+rVV10 against RPBE": {"on_each_member's_sign": {"agree": 2, "disagree": 0}, "on_each_pair's_order": {"agree": 1, "disagree": 0}, "mean_difference": 0.024, "mean_absolute_difference_as_percent_of_the_mean_size": 11.0, "mean_absolute_difference_in_changes_between_members_as_percent_of_their_mean_size": 27.1}}}, {"quantity": "adsorption energy, in eV", "methods_and_checks": ["Plane-wave PAW in the DFT code. Sites and paths were searched on a learned potential that was corrected to each member's first method, and were converged in every semilocal one, while any hybrid's values are single points. An adsorption energy is from the clean slab and the free atom, and is negative where the atom binds. Against 26 measured adsorption energies of metal atoms, nearly all on metals, r²SCAN+rVV10's median error is 26% (0.53 eV; always guessing the measured median gives 15%), and it binds too strongly in 21. That misses our mark of 10%."], "members": [{"member": "Fe(100)", "note": "Its own record lists a doubt.", "RPBE": -5.475, "r²SCAN+rVV10": -5.686}, {"member": "Fe(110)", "RPBE": -5.968, "r²SCAN+rVV10": -6.599}], "agreement": {"margin": 0.02, "r²SCAN+rVV10 against RPBE": {"on_each_member's_sign": {"agree": 2, "disagree": 0}, "on_each_pair's_order": {"agree": 1, "disagree": 0}, "mean_difference": -0.421, "mean_absolute_difference_as_percent_of_the_mean_size": 7.4, "mean_absolute_difference_in_changes_between_members_as_percent_of_their_mean_size": 85.2}}}]}